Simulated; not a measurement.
{"molecule": "TeH(SMe)", "what": "The cross section and rate for the ionisation of hydrido(methanethiolato)tellurium by electrons, with its polarisability, in the gas", "formula": "CH4STe", "ligands": {"SMe": "methanethiolato"}, "about": "Each species is calculated as one molecule in vacuum, in its lowest form found. Molecules are chosen to fill series, and some have never been made.", "series": ["The ions of MH(SMe), in the gas", "The ions of Te(SMe)X, in the gas", "The ions of TeHX, in the gas", "The ions of TeH₂₋ₙ(SMe)ₙ, in the gas"], "method": {"structure": "The lowest form found of the neutral, a singlet, from starts that the learned potential OrbMol-v2 proposed. It was relaxed in ωB97X-D3(BJ), in PySCF.", "cross_section": "The binary-encounter-Bethe (BEB) model of Kim and Rudd (Phys. Rev. A 50, 3954), a formula with no fitted constant, on the binding and kinetic energies of Hartree–Fock orbitals from PySCF 2.15.1. Those are in def2-TZVP. The level with the largest share (93%) of the orbital that ωB97X-D3(BJ)'s ion lacks is moved to ωB97M-V's vertical ionisation energy, as is any that lies above that, and the others keep Hartree–Fock's energies, which are often too deep. The rates depend strongly on those levels, so they're rougher than the peak. It's the total over all the ions that a collision gives, but leaves out excitation followed by autoionisation. Orbitals of like energies are listed together. Atoms beyond Ne have that basis uncontracted, and SBKJC core potentials, after Huo and Kim (Chem. Phys. Lett. 319, 576). Ionisation from those cores is left out.", "on_G₀W₀'s_levels": "The same sum, on ωB97X-D3(BJ)'s orbitals in that basis, with their binding energies from PySCF's G₀W₀ (density-fitted, by analytic continuation), and with no level moved. Each estimates a band of the photoelectron spectrum, without spin–orbit coupling, though beyond about 20 eV a real band often breaks up into satellites. Levels that DFT puts deeper than 40 eV only keep DFT's energies, and are marked so. A level's make-up is Löwdin's, in the free atoms' orbitals.", "dipole_and_polarisability": "ωB97M-V without its VV10 term, in PySCF, with all electrons in x2c-TZVPPall and diffuse functions. The polarisability is the electronic part alone, from the dipole in small static fields."}, "checks_against_measurements": ["On 13 measured peak cross sections of main-group molecules (etchants, CO2 and halides of Si, Ga, Ge and Sn), BEB on Hartree–Fock's levels is off by a mean of 1.54 Å² (20.6%), and it misses the limits that were set beforehand (20% in values, 50% in their differences, and 85% of those with the right sign). Its mean signed error is -9.8%, and its largest is 3.71 Å². Its differences between related molecules are 38% off, and 10 of the 11 that are clearly not zero have the right sign. On those 13, BEB on G₀W₀'s levels is off by 22.7%, and misses the limits too. On 7 more (alcohols, oxides of nitrogen and C2H2), which are too few to judge, the two are off by 12.5% and 20.6%, or 16.1% and 19.5% with a rough value for SiMe4.", "The rates, and the cross sections away from the peak, aren't checked.", "On 240 measured photoelectron bands up to 20 eV, of 50 small closed-shell molecules with no metal (matched in order), G₀W₀ is off by a mean of 0.24 eV (1.6%) and at most 1.0 eV, which passes the limit of 3% that was set beforehand. On 58 measured first bands of closed shells, many with heavy atoms, G₀W₀ is off by a mean of 0.15 eV (1.3%) and at most 0.5 eV, which passes the limit of 3% that was set beforehand. Radicals' aren't checked.", "On 16 measured polarisabilities (of hydrides, halides, three metallocenes and OsO4), ωB97M-V is off by a mean of 0.31 Å³ (3.6%), which passes the limit of 6% that was set beforehand, as do its trends. It had no case like this one, so this counts as unchecked."], "vertical_ionisation_energy_eV": {"ωB97M-V": 8.63, "PBE0-D3(BJ)": 8.58, "r²SCAN-D4": 8.53, "B2GP-PLYP-D3(BJ)": 8.59, "CCSD(T)": 8.65}, "Hartree–Fock_orbitals_[binding_eV,kinetic_eV,electrons]": [[8.6, 12.9, 2, "moved to the ionisation energy"], [9.7, 19.8, 2], [11.2, 17.5, 2], [12.9, 16.8, 2], [14.0, 21.6, 2], [16.2, 24.7, 4], [21.0, 14.5, 2], [24.2, 20.4, 2], [28.4, 21.6, 2], [306.4, 435.9, 2]], "BEB_cross_section_Å²": {"10 eV": 0.471, "12 eV": 1.54, "15 eV": 3.4, "20 eV": 6.3, "30 eV": 9.87, "50 eV": 12.1, "70 eV": 12.1, "100 eV": 11.2, "200 eV": 8.33, "500 eV": 4.63, "1000 eV": 2.74}, "its_peak": {"eV": 59, "Å²": 12.3}, "BEB_rate_coefficient_for_Maxwellian_electrons_m³_per_s": {"kT = 2 eV": {"value": 7.3e-16, "with_the_methods'_highest_and_lowest_ionisation_energies": [7.3e-16, 7.7e-16]}, "kT = 3 eV": {"value": 4.7e-15, "with_the_methods'_highest_and_lowest_ionisation_energies": [4.7e-15, 4.8e-15]}, "kT = 5 eV": {"value": 2.5e-14, "with_the_methods'_highest_and_lowest_ionisation_energies": [2.5e-14, 2.5e-14]}, "kT = 10 eV": {"value": 1.1e-13, "with_the_methods'_highest_and_lowest_ionisation_energies": [1.1e-13, 1.1e-13]}}, "on_G₀W₀'s_levels": {"G₀W₀_levels_[binding_eV,kinetic_eV,electrons,make-up]": [[8.5, 13.5, 2, "91% Te 5p"], [9.3, 20.2, 2, "80% S 3p"], [10.9, 18.1, 2, "48% S 3p, 33% Te 5p"], [12.4, 17.0, 2, "35% Te 5p, 23% H 1s"], [13.3, 22.0, 2, "34% S 3p, 27% C 2p"], [15.2, 24.6, 4, "55% C 2p, 32% H 1s"], [18.8, 16.8, 2, "32% Te 5s, 27% S 3s"], [21.4, 20.6, 2, "36% Te 5s, 21% H 1s"], [24.4, 20.2, 2, "39% S 3s, 27% C 2s"], [280.3, 435.5, 2, "99% C 1s", "DFT's"]], "BEB_cross_section_Å²": {"10 eV": 0.609, "12 eV": 1.77, "15 eV": 3.82, "20 eV": 7.03, "30 eV": 11.0, "50 eV": 13.3, "70 eV": 13.2, "100 eV": 12.2, "200 eV": 8.96, "500 eV": 4.96, "1000 eV": 2.93}, "its_peak": {"eV": 58, "Å²": 13.4}, "BEB_rate_coefficient_for_Maxwellian_electrons_m³_per_s": {"kT = 2 eV": 8.6e-16, "kT = 3 eV": 5.4e-15, "kT = 5 eV": 2.8e-14, "kT = 10 eV": 1.2e-13}, "agreement": "Its first level, at 8.52 eV, is 1% below ωB97M-V's vertical ionisation energy without its spin–orbit shift. Its peak is 9% above that on Hartree–Fock's levels, and its rate at kT = 3 eV is 14% above theirs."}, "in_ωB97M-V": {"dipole_moment_D": 1.42, "mean_polarisability_Å³": 11.5}, "atoms_in_ωB97X-D3(BJ)_Å": "Te 0.000 0.000 0.000; H -1.181 -0.801 0.842; C -0.491 -1.743 -2.706; S -1.043 -0.129 -2.101; H -0.882 -2.545 -2.080; H 0.596 -1.794 -2.742; H -0.891 -1.849 -3.717", "run_times": ["ωB97X-D3(BJ) relaxations of a neutral species, with its vibrations, and its single points in four functionals and with spin–orbit coupling, and its ions at that structure, its Hartree–Fock orbitals and its dipole in small fields, in PySCF (7 atoms): 275 s on 4 vCPUs (AMD EPYC).", "ωB97X-D3(BJ) single points of a neutral and its cation, with the neutral's Hartree–Fock orbitals and G0W0 levels, in PySCF (7 atoms): 42 s on 4 vCPUs (Intel Xeon)."]}